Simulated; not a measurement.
{"formula": "C4H8Br4Si", "space_group": "P-42_1c", "property": "orbital make-up of the electronic states", "method": {"name": "r²SCAN+rVV10, with Löwdin's projections of the states", "program": "our DFT code", "known_error": "In our tests on 61 crystals, our DFT code and VASP agreed within 0.05 eV on a centre and 1 point on a share nine times in ten, but another choice of orbitals often changes a share by 10 to 60% of itself, and typically moves a centre by 0.1 eV, or by 0.3 for an early metal's d and 0.7 for a metal's p."}, "notes": ["Our DFT code projects the states on free atoms' orbitals, made orthogonal by Löwdin's method, and our own script averages over energy, so counts and shares are approximate.", "A shell's centre is the mean energy of the middle 80% of its filled states, over all its element's atoms, and its marks are the means around their 10% and 90% points. Its count includes its share of the bonds, so a formally empty shell has one too.", "Energies are from the valence-band top, and states are counted down to −12 eV, or −17 for Si 3p, C 2p and Br 4p. A shell may have gaps between its marks, so its centre is a mean and needn't be a level. Weight in a distant band can pull a mark far out, and the centre too.", "The shares of the highest filled and the lowest empty state are means over any states that are degenerate with them. Those within 0.3 eV can differ, since a flatter band nearby can outweigh that state.", "The rest of the states lies in shells that aren't named, such as most elements' outer s, or in no orbital, as between the atoms.", "These states are calculated without spin–orbit coupling, which would split Br 4p.", "The remaining notes are on the crystal's structure and ground state.", "In a crystal of molecules, the gap in r²SCAN+rVV10 was typically 35 to 45% narrower than by G₀W₀ in our tests."], "values": {"filled_shells": {"Si 3p": {"electrons_per_atom": 1.9, "centre_eV": null, "lower_mark_eV": null, "upper_mark_eV": -0.3}, "C 2p": {"electrons_per_atom": 3.4, "centre_eV": -4.03, "lower_mark_eV": null, "upper_mark_eV": -1.5}, "H 1s": {"electrons_per_atom": 0.7, "centre_eV": -5.9, "lower_mark_eV": -10.9, "upper_mark_eV": -1.8}, "Br 4p": {"electrons_per_atom": 5.1, "centre_eV": -1.34, "lower_mark_eV": -4.3, "upper_mark_eV": -0.1}}, "shares_within_0.3_eV_of_the_valence_band_top_percent": {"Br 4p": 78, "C 2p": 13, "Si 3p": 4, "H 1s": 3, "the rest": 1}, "shares_within_0.3_eV_of_the_conduction_band_bottom_percent": {"C 2p": 35, "Br 4p": 30, "Si 3p": 4, "H 1s": 4, "the rest": 28}, "shares_of_the_highest_filled_state_percent": {"Br 4p": 71, "C 2p": 19, "Si 3p": 6, "H 1s": 3, "the rest": 1}, "shares_of_the_lowest_empty_state_percent": {"C 2p": 37, "Br 4p": 28, "H 1s": 5, "the rest": 29}}, "structure": {"cell": {"a": 8.61, "c": 6.714}, "sites": [["Si", "2a", 0, 0, 0], ["C", "8e", 0.0969, 0.1501, 0.1592], ["H", "8e", 0.0194, 0.2015, 0.2692], ["H", "8e", 0.1518, 0.2415, 0.0721], ["Br", "8e", 0.055, 0.733, 0.6876]], "relaxed_in": "r²SCAN+rVV10", "starting_structure": "a measured one from the Crystallography Open Database"}, "ground_state": {"method": "r²SCAN+rVV10", "program": "our DFT code", "energy_above_hull_meV_per_atom": 270, "magnetic_order": "none"}, "notes_on_the_results": {"notes": ["Part of Si 3p lies far down, among the s bands, which pull its lower mark down to −12.7 eV, and can pull its centre too, which comes out at −4.70 eV, so neither is given as a value.", "Part of C 2p lies far down, among the s bands, which pull its lower mark down to −7.2 eV, so that isn't given as a value."]}, "run_times": {"this_property": ["Our DFT code, r²SCAN+rVV10 single point with density of states (34 atoms, 36 k-points, 441-point k-mesh for the density of states): 54 s on 16 vCPUs (Intel Xeon)."]}}